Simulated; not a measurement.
{"formula": "La5Sn2", "space_group": "C2/c", "property": "Bader charges", "method": {"name": "r²SCAN, with Bader's analysis of the density", "program": "our DFT code", "known_error": "In our tests on over 100 crystals, our DFT code's and VASP's mean charges of an element differed by 0.01 e in the median, and by about 0.3 e at most, in perchlorates, where our DFT code's match a calculation with all the electrons."}, "notes": ["Sites are numbered by element in the order of the structure's list, and are given only where an element's atoms differ by 0.05 e or more.", "A Bader charge is not an oxidation state: in a salt it's usually smaller, and in an alloy it also counts how the atoms share the space.", "Our own script averages the atoms' charges, and gives any maximum of the density on a bond between two like atoms of a non-metal or metalloid to those atoms.", "Electrons between the atoms, as in an electride, count as an atom's unless the density has a maximum there.", "The values leave out spin–orbit coupling."], "structure": {"cell": {"a": 16.727, "b": 6.11, "c": 9.279, "beta": 95.59}, "sites": [["La", "4e", 0, 0.2327, 0.25], ["La", "8f", 0.1094, 0.3023, 0.9399], ["La", "8f", 0.2227, 0.0829, 0.3249], ["Sn", "8f", 0.0937, 0.2025, 0.5906]], "relaxed_in": "r²SCAN", "starting_structure": "a calculated one from the Alexandria database"}, "values": {"mean_charges_e": {"La": 0.74, "Sn": -1.85}, "charges_of_unlike_sites_e": {"La1": 0.96, "La2": 0.9, "La3": 0.47}, "mean_basin_volumes_Å3": {"La": 30.9, "Sn": 40.9}}, "ground_state": {"method": "r²SCAN", "program": "our DFT code", "energy_above_hull_meV_per_atom": 51, "magnetic_order": "none"}, "run_times": {"this_property": ["Our DFT code, r²SCAN single point with Bader charges (14 atoms, 225 k-points): 27 s on 16 vCPUs (AMD EPYC)."]}}